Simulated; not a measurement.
{"formula": "LiAlO2", "space_group": "R-3m", "property": "refractive index and optical absorption", "method": {"name": "r²SCAN by independent particles, moved to HSE06's gap, without excitons, local fields, phonons or spin–orbit coupling", "program": "dft", "known_error": "In our tests on 54 crystals with direct gaps over 1.2 eV, it missed the refractive index measured below the gap by 3% on average, while Abbe numbers were about a quarter too high, and absorption near the edge was often only half the measured."}, "notes": ["The onsets share the error of HSE06's gap. In our tests on 19 crystals other than halides to which it gave over 6 eV, HSE06 missed the measured gap, mostly an edge of absorption, by 0.65 eV on average, and was usually too narrow.", "The remaining notes are on the crystal's structure and ground state.", "The measured crystal that matches it was made under high pressure, and may be only metastable at normal pressure.", "The gap in r²SCAN is typically 20 to 30% too narrow, by our tests."], "structure": {"cell": {"a": 2.797, "c": 14.162}, "sites": [["Li", "3a", 0, 0, 0], ["Al", "3b", 0, 0, 0.5], ["O", "6c", 0, 0, 0.2385]], "relaxed_in": "r²SCAN", "starting_structure": "a measured one from the Crystallography Open Database"}, "values": {"refractive_index_at_long_wavelengths": 1.67, "electronic_permittivity": 2.8, "refractive_index_at_589_nm": 1.68, "refractive_index_at_589_nm_by_polarisation": {"across c": 1.69, "along c": 1.67}, "birefringence_at_long_wavelengths": 0.02, "birefringence_at_589_nm": 0.02, "abbe_number": 89, "onset_of_direct_absorption_at_1_per_μm_eV": 8.54, "onset_above_band_gap_eV": 0.11, "onset_of_direct_absorption_at_10_per_μm_eV": 8.8, "direct_absorption_at_589_nm_per_μm": 0, "efficiency_of_an_ideal_solar_cell_0.5_μm_thick_by_direct_absorption_percent": 0.0}, "measured": ["Measured on LiAlO2 (phase not stated): refractive index 1.606 (at 589 nm, along c).", "Measured on LiAlO2 (phase not stated): refractive index 1.624 (at 589 nm, in the basal plane).", "Measured on LiAlO2 (γ, P41212): refractive index 1.6014 (single crystal, at 633 nm, along c).", "Measured on LiAlO2 (γ, P41212): refractive index 1.6197 (single crystal, at 633 nm, in the basal plane)."], "ground_state": {"method": "r²SCAN", "program": "dft", "energy_above_hull_meV_per_atom": 0, "magnetic_order": "none"}, "notes_on_the_results": {"notes": ["Every transition is moved up by 0.93 eV, which makes the least direct gap 8.53 eV, as in HSE06. The band gap in HSE06 is 8.42 eV, and without phonons nothing is absorbed between the two.", "The transition across r²SCAN's least direct gap, at Γ, is allowed: its Kane energy 2|p|²/m is 9.58 eV, as a mean over polarisations (14 across c and 0.00 along c). That is summed over the 2 transitions within about 0.03 eV of the lowest. Another strong transition lies only 0.04 eV higher, and isn't counted.", "The polarisations' onsets lie close together: their spread, from where one reaches 1 per μm to where all do, is 0.03 eV.", "Up to 16 eV, the mean ε₂, smoothed, has peaks of 3.2 at 11.7 eV, 3.4 at 13.7 eV, 4.8 at 14.4 eV and 4.1 at 15.5 eV."]}, "run_times": {"this_property": ["HSE06 single point with band energies (4 atoms, 196 k-points, bands at 1 k-point): 4 s on 16 vCPUs (AMD EPYC).", "r²SCAN single point with independent-particle optics, 2 runs (4 atoms, 500 k-points): 3 s (1 k-point for the optics, 9 empty bands) and 21 s (11 empty bands) on 4 vCPUs (AMD EPYC).", "Together these used 2.7 vCPU-minutes."]}}